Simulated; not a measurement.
{"formula": "Cr2RhPt", "space_group": "Pmm2", "property": "magnetic ground state among collinear orders", "method": {"name": "r²SCAN", "program": "dft", "known_error": "On metals of V to Ni other than oxides and halides in our tests, it told rightly whether a magnet has a net moment or is an antiferromagnet in 82 of 96, made strong magnets' net moments 14% too large on average, and gave moments to 13 of 22 that have no magnetic order. Its competing phases and elements may have used any of our builds. Put on one zero, their energies agreed within 0.13 meV per atom in nine of ten, but about one magnetic run in fifty ended in another state."}, "notes": ["The moments are spins alone, and a site's is that within a sphere whose radius is about 0.4 of its atom's shortest bond.", "A label such as Cr1 counts that element's sites, in the structure's order.", "The values with spin–orbit coupling rest on a further run, with no atom moved and the spins started along c. All the others leave it out.", "r²SCAN puts the magnetic metals Cr, Fe and Co too low in energy beside many of their compounds, so one that has been made can seem unstable, most of all where that element is among its competing phases.", "Plain r²SCAN's moments in the antiferromagnetic metals that we tested were about right where the measured ones are large, but 1 to 2 μB too high where those are about 2 μB or less. Plain r²SCAN also gives moments, small or large, to many metals that have no magnetic order.", "r²SCAN's large moments on Cr made several metals' volumes over 5% too large in our tests."], "caution": "Some of these results are doubtful; see the notes after them.", "values": {"magnetic_order": "antiferromagnetic", "kind_of_order_is_decided_in_this_method": true, "net_moment_μB_per_formula_unit": 0.0, "site_moments_μB": {"Cr1": [2.94, -2.94], "Cr2": [2.9, -2.9]}, "with_spin_orbit": {"sizes_of_spin_moments_μB": {"Cr": 2.92}}, "without_it_on_the_same_k_points": {"sizes_of_spin_moments_μB": {"Cr": 2.93}}, "list_of_orders": [{"order": "the ground state's order (spins opposed in all of the Cr1–Cr2 pairs at 2.82 Å, all of the Cr1–Cr1 pairs at 2.83 Å, none of the Cr1–Cr2 pairs at 3.56 Å and all of the Cr1–Cr1 pairs at 4.58 Å)", "energy_meV_per_magnetic_atom": -89}, {"order": "spins opposed in half of the Cr1–Cr2 pairs at 2.82 Å, all of the Cr1–Cr1 pairs at 2.83 Å, half of the Cr1–Cr2 pairs at 3.56 Å and all of the Cr1–Cr1 pairs at 4.58 Å", "energy_meV_per_magnetic_atom": -83}, {"order": "spins opposed in half of the Cr1–Cr2 pairs at 2.82 Å, all of the Cr1–Cr1 pairs at 2.83 Å, half of the Cr1–Cr2 pairs at 3.56 Å and none of the Cr1–Cr1 pairs at 4.58 Å", "energy_meV_per_magnetic_atom": -1.5}, {"order": "spins opposed in all of the Cr1–Cr2 pairs at 2.82 Å, none of the Cr1–Cr1 pairs at 2.83 Å, all of the Cr1–Cr2 pairs at 3.56 Å and none of the Cr1–Cr1 pairs at 4.58 Å", "energy_meV_per_magnetic_atom": 0}]}, "structure": {"cell": {"a": 2.732, "b": 4.363, "c": 4.687}, "sites": [["Cr", "1a", 0, 0, 0], ["Cr", "1b", 0, 0.5, 0.3511], ["Rh", "1c", 0.5, 0, 0.4984], ["Pt", "1d", 0.5, 0.5, 0.8501]], "relaxed_in": "r²SCAN", "starting_structure": "a calculated one from the Alexandria database"}, "ground_state": {"method": "r²SCAN", "program": "dft", "energy_above_hull_meV_per_atom": 34}, "notes_on_the_results": {"notes": ["By their coarse meshes of k-points, the list's energies can be several meV off.", "Spins are opposed in all of the Cr1–Cr1 pairs at 2.73 Å and in all of the Cr2–Cr2 pairs at 2.73 Å.", "This is the lowest state found from 12 collinear starts. The list's distances and energies, per Cr, are from rougher runs with fewer k-points, on the structure relaxed from parallel spins. With the two compared states relaxed and with the full k-points, this state lies 146 meV per Cr below the state that parallel spins led to. Some spins of a parallel start turned over by themselves, so there is no relaxed parallel state to compare with. The list leaves out further states, from +28 up."]}}